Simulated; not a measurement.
{"formula": "CsCrW2O8", "space_group": "P-3m1", "property": "magnetic ordering temperature, exchange couplings and magnons", "method": {"name": "r²SCAN+U (U = 1 eV on Cr and 3 eV on W) fit to collinear orders' energies, with a classical Monte Carlo", "program": "The DFT code and UppASD 6.0.2", "known_error": "On oxides and fluorides with a U it was mostly too low, and came within a quarter of the measured ordering temperature for 7 of 9 in our first test but only 1 of 11 in a second, where it gave 0.1 to 2 times the measured one, and it was far too high for a ferromagnetic iodide."}, "notes": ["These values belong to the calculated collinear order, which may well not be the real one, and another order would have others.", "The couplings are from the energies of collinear orders, with the relaxed crystal held. 6 runs were made, in cells of up to 24 atoms. The k-meshes have 24 to 36 points.", "The model leaves out anisotropy, which can hold a collinear order against a small gain.", "The Curie–Weiss temperature is much rougher than an ordering temperature, and can have the wrong sign where couplings compete.", "A coupling's neighbours are the number of such pairs that an atom of its first site has, on average.", "With the same couplings, quantum spins S would have mean-field and Curie–Weiss temperatures (S + 1)/S times as large as these classical ones.", "With a U the couplings and magnons may still be too strong. Classical spins order too low, which can hide that in the temperature.", "The values leave out spin–orbit coupling.", "The remaining notes are on the crystal's structure and ground state.", "In our tests on oxides, the gap in r²SCAN with a U missed measured ones by 0.5 eV on average, and was about as often too wide as too narrow.", "r²SCAN+U can choose the wrong magnetic order, or give one to a crystal that really has none."], "caution": "Some of these results are doubtful; see the notes after them.", "structure": {"cell": {"a": 5.703, "c": 8.042}, "sites": [["Cs", "1a", 0, 0, 0], ["Cr", "1b", 0, 0, 0.5], ["W", "2d", "1/3", "2/3", 0.2899], ["O", "2d", "1/3", "2/3", 0.0734], ["O", "6i", 0.161, 0.839, 0.3574]], "relaxed_in": "r²SCAN+U (U = 1 eV on Cr and 3 eV on W)", "starting_structure": "a calculated one from the Open Quantum Materials Database"}, "values": {"neel_temperature_K": null, "mean_field_temperature_K": null, "curie_weiss_temperature_K": -11, "model_keeps_the_order": false, "magnon_bandwidth_meV": null, "mean_spins_with_what_they_induce_μB": {"Cr": 3.0}, "chief_couplings": [{"pair": "Cr–Cr", "distance_Å": 5.7, "neighbours": 6, "spins": "67% opposed", "J_meV": -0.49}, {"pair": "Cr–Cr", "distance_Å": 8.04, "neighbours": 2, "spins": "opposed", "J_meV": 0.0}]}, "ground_state": {"method": "r²SCAN+U", "program": "dft", "energy_above_hull_meV_per_atom": 46, "magnetic_order": "antiferromagnetic"}, "notes_on_the_results": {"notes": ["They are fitted to E = −Σ J e·e over pairs of unit vectors, so a positive J favours parallel spins. There are 2 couplings, out to 8.0 Å, which take in those of longer bonds. The fit misses the energies by 0.00 meV per spin, where those energies span 2.0 meV per spin.", "All of one atom's couplings add up to: Cr +0.99 meV. In such a sum each counts as positive where it favours this order. In the model, parallel spins lie 2.0 meV per spin above this order, with the structure held.", "Cooled in UppASD, the model ends in a spiral or canted state, 0.25 meV per spin below this order. That gain is 33.1% of the cooled state's energy. In that state the Cr–Cr pairs at 5.70 Å that are parallel in this order have a mean cosine of −0.50, and the Cr–Cr pairs at 5.70 Å that are opposed in this order have a mean cosine of −0.50.", "In a classical Monte Carlo (UppASD) the cooled state orders at 2.0 K, against 5.7 K in mean field. Since that state isn't the collinear order that was calculated, neither of its temperatures is given as a value. In one direction its order has next to no stiffness, since its layers or chains are hardly coupled or since couplings cancel, and a lone layer or chain of such spins never quite orders. So the Monte Carlo's figure is only an estimate: the temperature at which the order spreads across the finite sample that was simulated, or across one of its layers. Whether and where the real crystal orders would depend on its anisotropy and on quantum fluctuations, which are left out."]}, "run_times": {"this_property": ["r²SCAN+U single point, 4 runs (24 atoms, 24 k-points, spin-polarised): 5 to 12 s each on 16 vCPUs, summing to 38 s.", "r²SCAN+U single point, 2 runs (24 atoms, 36 k-points, spin-polarised): 33 to 47 s each on 4 vCPUs (Intel Xeon).", "UppASD, classical Heisenberg Monte Carlo temperature scan with the model's ground state (2 spins and 8 couplings per cell, supercells of some thousands of spins): 35 s on 16 vCPUs (AMD EPYC).", "Together these used 25 vCPU-minutes."]}}